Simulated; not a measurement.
{"film": "amorphous Si₄O₅N₂", "guest": "V", "method": "Plane-wave PAW DFT in our DFT code, at Γ, in fixed periodic cells with one added atom of the guest. Many starts were proposed by a learned potential, and r²SCAN found every structure here, with a cutoff of 330 eV, coarse grids and a held total spin. Energies are single points at those structures, with a free spin and the program's search for lower electronic states, in r²SCAN, r²SCAN+rVV10 and PBEsol at 570 eV, and in HSE06 and DD-PBE0 at 510 eV. (The cutoffs are smooth, and the program's warnings quote their upper ends, 10% higher.) Another method may prefer another site, spin or path than r²SCAN's. DD-PBE0 is PBE0 with 1/ε∞ of exact exchange, here 0.39. A full shell with a wide gap was tested for a magnetic state only in r²SCAN. There is no spin–orbit coupling, and no thermal or zero-point term. A cell's highest filled and lowest empty Kohn–Sham levels are given where they lie at the guest, shifted for its images, which can put them outside the gap.", "cells": "The film is modelled by 6 periodic cells, with no surface, which were chosen from 32 for a low energy, a wide gap and few dangling bonds. First learned NEP potentials quenched them from the melt at a median rate of about 4 K/ps and a chosen density, with springs against gas molecules, and the learned PET-MAD-S 1.6 annealed those. r²SCAN, in an earlier build of our DFT code, then aged each by keeping whichever of over 100 local disturbances lowered it, and r²SCAN+rVV10 relaxed it to zero stress. This record uses 2 of them.", "check_against_measurements": "We found no measured energy of solution or charge level to check these against. Ten ions' bonds in silica, two silicate glasses and As₂Se₃ were a mean of 3.7% from those in X-ray absorption, and mostly too long, which missed our mark of 3%. The measured ions have compensating charges nearby, which these lack, and six are in a glass of another composition.", "known_errors": "Cells scatter by a median 0.14 eV, and in 10 trials another seed's first search moved the stablest energy by a mean of 0.15 eV (each about 6% of a typical one), and at worst by 0.65 eV. In cells four times as large, 9 energies at charge +1 moved by a mean of 0.02 eV (about 1%), 16 at +2 by 0.10 eV (2%), and 10 at higher charges by 0.25 eV (5%), and at worst by 0.53 eV. About a tenth of charged sites have a potential that is centred away from the guest, and can be further off. VASP's r²SCAN, at the same structures, differed from 21 energies of solution by a mean of 0.04 eV (1.5%). A search twice as hard found a site over 0.1 eV lower for 16 of 81 charges, and ended that much higher for 3. Real films have rarer and deeper sites, and other defects, than a few small cells do, and their density may differ.", "film_alone": {"atoms_in_a_cell": {"N": 20, "O": 50, "Si": 40}, "density_g_per_cm3": 2.5, "r²SCAN_permittivity_at_Γ_as_a_median_of_three_cells": {"static": 4.71, "optical": 2.55}, "gap_at_Γ_eV": {"r²SCAN": 4.7, "r²SCAN+rVV10": 4.6, "PBEsol": 4.09, "HSE06": 5.65, "DD-PBE0": 7.7}}, "definitions": "An energy of solution is that of moving one atom from its own crystal (bcc V, relaxed in each semilocal method on a dense mesh), or from the vacuum, to the lowest site found in a cell. Any electrons go to or from the middle of that method's gap. A real contact sets another Fermi level, and each eV higher adds the charge × 1 eV, so a negative energy needn't mean that the metal dissolves. A charge is the whole cell's, and needn't be the guest's oxidation state. Its images are corrected by Kumagai and Oba's scheme. Charges from 0 to +3 were tried. A learned potential relaxed over 100 starts in a cell, in its voids and its bonds, and at each charge r²SCAN relaxed the lowest few and some others. In cell 2 r²SCAN also started from low sites found there for Nb. The guest replaces no atom, so a slow reaction with the film could end lower. A charge has values only if r²SCAN leaves no loose electron, hole or spin in the film in at least half of the cells, though the film's own bonds may take up or give a pair of electrons. A level under 0 or over the gap lies in a band. Two of the film's atoms count as bonded up to 0.33 Å over their covalent radii's sum, unless both are Si, Ge, B or P and they share two or more N, O or C neighbours. A bond is listed as broken or made only if their distance also changes by over 0.5 Å, and a metal's contacts with metals, Si or Ge aren't listed.", "stablest_charge_at_mid-gap": {"r²SCAN": "0", "r²SCAN+rVV10": "0", "PBEsol": "0", "HSE06": "0", "DD-PBE0": "0"}, "its_mean_energy_of_solution_eV": {"from_its_crystal": {"r²SCAN": 0.82, "r²SCAN+rVV10": 0.76, "PBEsol": 1.87}, "from_the_free_atom": {"r²SCAN": -3.83, "r²SCAN+rVV10": -4.15, "PBEsol": -4.1, "HSE06": -3.48, "DD-PBE0": -3.56}}, "references'_moments_μB": {"the_free_atom": 5.0}, "mean_charge_levels_over_the_valence_edge_eV": {"r²SCAN": {"+3/+2": -0.25, "+2/+1": 1.28, "+1/0": 1.94}, "r²SCAN+rVV10": {"+3/+2": -0.24, "+2/+1": 1.29, "+1/0": 1.94}, "PBEsol": {"+3/+2": -0.13, "+2/+1": 0.84, "+1/0": 1.84}, "HSE06": {"+3/+2": 0.14, "+2/+1": 2.06, "+1/0": 2.53}, "DD-PBE0": {"+3/+2": 0.97, "+2/+1": 3.41, "+1/0": 3.51}}, "methods_agree_on": {"the_stablest_charge": true, "the_sign_from_its_crystal": true, "the_sign_from_the_free_atom": true}, "by_charge": {"0": {"mean_from_its_crystal_eV": {"r²SCAN": 0.82, "r²SCAN+rVV10": 0.76, "PBEsol": 1.87}, "mean_from_the_free_atom_eV": {"r²SCAN": -3.83, "r²SCAN+rVV10": -4.15, "PBEsol": -4.1, "HSE06": -3.48, "DD-PBE0": -3.56}, "r²SCAN_lowest_sites": {"cell 1": {"from_its_crystal_eV": 1.55, "film's_bonds_changed": {"broken": {"Si–N": 1}, "made": {"Si–Si": 1}}, "neighbours_Å": "N 2.04, O 2.11, O 2.12, O 2.15", "guest's_Bader_charge_e": 1.45, "cell's_moment_μB": 3.0, "guest's_Hirshfeld_moment_μB": 2.73, "highest_filled_level": {"over_the_film's_valence_edge_eV": 1.67, "share_on_the_guest": 0.78}, "lowest_empty_level": {"over_the_film's_valence_edge_eV": 3.85, "share_on_the_guest": 0.75}, "atoms_within_3.6_Å_of_the_guest_xyz": "N 0.28 -2.02 0.15; O 0.75 -0.35 1.94; O -1.93 -0.10 0.87; O -1.42 1.04 -1.23; Si 0.15 -1.94 1.85; Si -2.68 0.84 -0.20; Si -0.76 -3.13 -0.56; Si -2.58 -1.71 1.08; O -2.25 -2.44 -0.36; Si 1.92 0.45 2.74; N 0.15 0.78 -3.29; Si -1.51 1.01 -2.89; O 1.99 1.90 2.06; N -1.49 -2.05 2.39"}, "cell 2": {"from_its_crystal_eV": 0.1, "film's_bonds_changed": {"broken": {"Si–N": 1, "Si–O": 1}, "made": {"Si–O": 1}}, "neighbours_Å": "O 2.12, O 2.15, N 2.19, O 2.47, Si 2.54", "guest's_Bader_charge_e": 1.31, "cell's_moment_μB": 3.0, "guest's_Hirshfeld_moment_μB": 2.67, "highest_filled_level": {"over_the_film's_valence_edge_eV": 1.41, "share_on_the_guest": 0.81}, "lowest_empty_level": {"over_the_film's_valence_edge_eV": 3.71, "share_on_the_guest": 0.7}, "atoms_within_3.6_Å_of_the_guest_xyz": "O -1.99 -0.66 -0.34; O 1.85 1.05 0.32; N 0.15 1.35 -1.72; O -0.59 -0.29 2.38; Si 0.76 -2.35 0.57; Si 1.44 2.10 -0.92; O -0.41 2.18 1.93; Si -1.39 1.10 2.64; Si -2.11 -1.62 -1.74; O -0.49 -2.74 1.63; Si -3.15 -0.36 0.80; Si 3.17 0.23 0.88; O -2.71 0.88 1.72; O 3.28 -0.94 -0.21; Si -0.40 3.36 0.82; Si -0.48 -1.83 2.95; O -1.48 -2.99 -1.09; O 0.96 3.39 -0.04; O -1.71 3.10 -0.10"}}}, "+1": {"mean_from_its_crystal_eV": {"r²SCAN": 1.23, "r²SCAN+rVV10": 1.12, "PBEsol": 2.08}, "mean_from_the_free_atom_eV": {"r²SCAN": -3.42, "r²SCAN+rVV10": -3.79, "PBEsol": -3.89, "HSE06": -3.18, "DD-PBE0": -3.22}, "r²SCAN_lowest_sites": {"cell 1": {"from_its_crystal_eV": 1.75, "charge_correction_in_that_eV": 0.36, "film's_bonds_changed": "none", "neighbours_Å": "N 2.19, N 2.24, O 2.29, N 2.56", "guest's_Bader_charge_e": 0.98, "cell's_moment_μB": 4.0, "guest's_Hirshfeld_moment_μB": 3.37, "highest_filled_level": {"over_the_film's_valence_edge_eV": 2.02, "share_on_the_guest": 0.87}, "lowest_empty_level": {"over_the_film's_valence_edge_eV": 4.03, "share_on_the_guest": 0.52}, "atoms_within_3.6_Å_of_the_guest_xyz": "N -0.43 -1.35 1.67; N -0.25 1.32 -1.80; O -1.72 1.48 0.29; N 0.90 -1.57 -1.81; Si 0.18 -0.21 -2.65; Si -1.93 1.53 -1.36; Si -1.24 -2.69 0.90; Si -2.07 -1.03 2.42; O -2.89 0.26 -1.70; O 0.83 0.17 3.32; N -1.15 -3.21 -0.73; Si 0.12 -1.27 3.33; Si -3.00 1.43 1.31"}, "cell 2": {"from_its_crystal_eV": 0.71, "charge_correction_in_that_eV": 0.33, "film's_bonds_changed": {"broken": {"Si–N": 3, "Si–O": 1}, "made": {"Si–N": 1, "Si–O": 2}}, "neighbours_Å": "N 1.91, N 2.08, O 2.18, Si 2.35", "guest's_Bader_charge_e": 1.46, "cell's_moment_μB": 2.0, "guest's_Hirshfeld_moment_μB": 2.02, "highest_filled_level": {"over_the_film's_valence_edge_eV": 0.28, "share_on_the_guest": 0.81}, "lowest_empty_level": {"over_the_film's_valence_edge_eV": 2.04, "share_on_the_guest": 0.72}, "atoms_within_3.6_Å_of_the_guest_xyz": "N 1.21 -1.48 -0.07; N -1.81 1.00 -0.26; O 0.12 0.82 2.01; Si 1.66 1.11 1.24; Si -2.42 1.03 -1.82; Si 2.14 -1.89 -1.51; N 0.35 2.85 -1.63; O 1.26 0.76 -2.97; Si -2.94 1.36 0.98; O 2.64 0.28 2.25; Si -0.95 1.07 3.22; Si 2.09 -2.78 0.75; O -1.16 -1.60 -2.97; O -1.36 1.43 -2.99"}}}, "+2": {"mean_from_its_crystal_eV": {"r²SCAN": 2.3, "r²SCAN+rVV10": 2.14, "PBEsol": 3.29}, "mean_from_the_free_atom_eV": {"r²SCAN": -2.35, "r²SCAN+rVV10": -2.77, "PBEsol": -2.68, "HSE06": -2.42, "DD-PBE0": -2.78}, "r²SCAN_lowest_sites": {"cell 1": {"from_its_crystal_eV": 1.98, "charge_correction_in_that_eV": 1.32, "film's_bonds_changed": {"broken": {"Si–N": 1}, "made": {"Si–O": 1}}, "neighbours_Å": "N 2.03, O 2.14, O 2.37, N 2.57", "guest's_Bader_charge_e": 1.48, "cell's_moment_μB": 3.0, "guest's_Hirshfeld_moment_μB": 2.81, "highest_filled_level": {"over_the_film's_valence_edge_eV": -0.03, "share_on_the_guest": 0.8}, "lowest_empty_level": {"over_the_film's_valence_edge_eV": 2.12, "share_on_the_guest": 0.84}, "atoms_within_3.6_Å_of_the_guest_xyz": "N -0.24 -1.90 0.66; O -1.88 0.93 -0.41; O 0.44 -0.17 2.32; N -0.35 0.73 -2.44; Si -0.13 -1.74 2.36; Si -2.05 0.98 -2.10; Si -1.28 -3.10 0.08; Si -3.24 0.92 0.54; O 2.99 1.57 0.85; N 0.76 -2.10 -2.70; Si 0.06 -0.74 -3.44; O -3.05 -0.07 1.76"}, "cell 2": {"from_its_crystal_eV": 2.61, "charge_correction_in_that_eV": 1.41, "film's_bonds_changed": "none", "neighbours_Å": "O 2.04, O 2.08, O 2.15, O 2.18, O 2.23, N 2.69", "guest's_Bader_charge_e": 1.53, "cell's_moment_μB": 3.0, "guest's_Hirshfeld_moment_μB": 2.66, "highest_filled_level": {"over_the_film's_valence_edge_eV": -0.55, "share_on_the_guest": 0.84}, "lowest_empty_level": {"over_the_film's_valence_edge_eV": 1.92, "share_on_the_guest": 0.76}, "atoms_within_3.6_Å_of_the_guest_xyz": "O 0.95 -1.74 0.46; O -1.72 -0.53 1.05; O 1.63 0.54 -1.29; O -1.45 1.64 0.05; O 0.97 1.11 1.68; N -1.01 -2.25 -1.07; Si -2.33 0.98 1.30; Si -2.26 -1.81 0.09; Si -0.70 2.71 -0.95; O -0.16 1.95 -2.28; Si 0.40 -3.02 -0.44; Si 2.30 -1.67 1.39; Si 3.07 0.64 -0.45; Si 1.63 2.55 1.05; O 0.54 3.19 0.02; O 3.16 -0.51 0.68; Si 1.38 1.56 -2.63; Si 1.69 0.51 3.10"}}}, "+3": {"mean_from_its_crystal_eV": {"r²SCAN": 4.89, "r²SCAN+rVV10": 4.68, "PBEsol": 5.47}, "mean_from_the_free_atom_eV": {"r²SCAN": 0.24, "r²SCAN+rVV10": -0.23, "PBEsol": -0.51, "HSE06": 0.27, "DD-PBE0": 0.1}, "r²SCAN_lowest_sites": {"cell 1": {"from_its_crystal_eV": 5.09, "charge_correction_in_that_eV": 2.98, "film's_bonds_changed": {"broken": {"Si–N": 1}, "made": {"Si–O": 1}}, "neighbours_Å": "N 1.86, O 2.02, O 2.31, N 2.51", "guest's_Bader_charge_e": 1.8, "cell's_moment_μB": 2.0, "guest's_Hirshfeld_moment_μB": 2.08, "lowest_empty_level": {"over_the_film's_valence_edge_eV": -1.2, "share_on_the_guest": 0.74}, "atoms_within_3.6_Å_of_the_guest_xyz": "N -0.27 -1.75 0.59; O -1.80 0.84 -0.37; O 0.48 -0.12 2.26; N -0.26 0.71 -2.39; Si -0.12 -1.67 2.37; Si -1.99 0.97 -2.11; Si -1.27 -3.08 0.01; Si -3.22 0.92 0.54; N 0.83 -2.10 -2.70; Si 0.13 -0.74 -3.45; O 3.05 1.59 0.81; O -3.08 -0.06 1.78"}, "cell 2": {"from_its_crystal_eV": 4.69, "charge_correction_in_that_eV": 2.87, "film's_bonds_changed": {"broken": {"Si–N": 2, "Si–O": 1}, "made": {"Si–O": 2}}, "neighbours_Å": "N 1.86, N 1.93, N 2.06, O 2.21, O 2.70", "guest's_Bader_charge_e": 1.76, "cell's_moment_μB": 2.0, "guest's_Hirshfeld_moment_μB": 1.85, "lowest_empty_level": {"over_the_film's_valence_edge_eV": 0.11, "share_on_the_guest": 0.76}, "atoms_within_3.6_Å_of_the_guest_xyz": "N -1.85 0.13 0.11; N 1.56 -1.12 0.24; N 0.53 1.68 -1.07; O 0.37 0.01 2.18; Si 1.99 -0.20 1.64; O -1.06 0.36 -2.46; Si -2.37 0.12 -1.50; Si 0.45 1.00 -2.70; Si 1.86 2.34 -0.06; O 1.64 -0.08 -2.61; N 2.56 1.45 1.28; Si -2.88 0.44 1.45; Si 2.29 -2.24 -0.86; Si -0.31 3.25 -0.94; Si -0.67 0.15 3.50"}}}}, "doubts": ["Some of these results are doubtful; see the notes after them."], "notes_on_the_results": {"doubts": ["No lower charge than the stablest was tried."]}, "run_times": ["the guest's starting places, by geometry alone, 2 runs: 9 to 12 s each on 4 vCPUs (AMD EPYC 9755).", "relaxations with a learned potential, and not DFT, 16 runs (111 atoms): 3 to 20 s each on one shared H100.", "relaxations at each charge, in r²SCAN at the searches' cutoff, in our DFT code, 2 runs (111 atoms): 209 to 224 s each on one H100.", "single points in r²SCAN, then r²SCAN+rVV10, then PBEsol, with the search for lower states, in our DFT code, 10 runs (110 to 111 atoms): 59 to 473 s each on 8 vCPUs (AMD EPYC, AMD EPYC 9755).", "single points in HSE06, then DD-PBE0, with the search for lower states, in our DFT code, 2 runs (110 atoms): 13 s each on one H200.", "relaxations of the film with the guest taken out, in r²SCAN at the searches' cutoff, in our DFT code, 3 runs (110 atoms): 291 to 672 s each on 4 vCPUs (AMD EPYC 9755).", "single points in HSE06, then DD-PBE0, with the search for lower states, in our DFT code, 8 runs (111 atoms): 33 to 48 s each on one H100.", "relaxations at each charge, in r²SCAN at the searches' cutoff, in our DFT code, 5 runs (111 atoms): 248 to 1,687 s each on 4 vCPUs (AMD EPYC 9755).", "single points in r²SCAN, with the search for lower states, in our DFT code, 2 runs (110 atoms): 166 to 240 s each on 8 vCPUs (AMD EPYC 9755).", "the free atom in r²SCAN, in our DFT code (1 atoms): 92 s on 8 vCPUs (AMD EPYC).", "the free atom in r²SCAN+rVV10, in our DFT code (1 atoms): 97 s on 8 vCPUs (AMD EPYC).", "the free atom in PBEsol, in our DFT code (1 atoms): 85 s on 8 vCPUs (AMD EPYC).", "the free atom in HSE06, in our DFT code (1 atoms): 114 s on 8 vCPUs (AMD EPYC).", "the free atom in DD-PBE0, in our DFT code (1 atoms): 369 s on 8 vCPUs (AMD EPYC 9755).", "the guest's own crystal, relaxed in r²SCAN, in our DFT code (1 atoms): 15 s on 8 vCPUs (AMD EPYC).", "the guest's own crystal, relaxed in r²SCAN+rVV10, in our DFT code (1 atoms): 14 s on 8 vCPUs (AMD EPYC).", "the guest's own crystal, relaxed in PBEsol, in our DFT code (1 atoms): 9 s on 8 vCPUs (AMD EPYC)."]}